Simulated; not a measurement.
{"formula": "La3Rh4Ge4", "space_group": "I-43m", "property": "optical response and colour of a metal", "method": {"name": "r²SCAN", "program": "dft", "known_error": "In our tests on 21 metals, its reflectance near 633 nm missed the measured one by 4 percentage points in the median, but by 19 to 28 in copper, TiN and AuAl₂, and in an earlier test by 38 in VN."}, "notes": ["The spectrum is that of independent particles, without local fields or spin–orbit coupling. The free electrons' damping isn't calculated, but taken as 0.1 eV. The transitions between bands are smeared by 0.1 eV, and their lifetimes, which would smooth peaks and dips, are left out.", "A reflectance is a flat surface's at normal incidence, and the colour is that of its mirror reflection in daylight. They and ε are means over polarisations. The film is free-standing and has that mean ε, and the sunlight is AM1.5G. The sphere is far smaller than the wavelength, and a value for a range is a mean over photon energy. The dip is the lowest clear local minimum from 390 to 750 nm, and its place is only rough.", "These are the figures of the magnetic order that is given, and can change much with that order. The plasma energy and colour can be far off if the moments are false. r²SCAN misplaces the f levels of La, so the transitions from or to them are unreliable.", "The lowest plasmon is taken as the first energy at which ε₁ rises through zero with an ε₂ under 2, or under 5 if that zero is sharp. The strongest peak of energy loss can lie far higher. Over 8 eV ε₁ often grazes zero, so the plasmon can be many eV wide, and another zero could have counted. Its energy hasn't been tested against measurement."], "caution": "The crystal's structure or ground state is in some doubt; see the notes after the results.", "structure": {"cell": {"a": 7.68}, "sites": [["La", "6b", 0, 0.5, 0.5], ["Rh", "8c", 0.133, 0.133, 0.133], ["Ge", "8c", 0.3116, 0.3116, 0.3116]], "relaxed_in": "r²SCAN", "starting_structure": "a guess, made by putting other elements into a known structure and scaling its cell"}, "values": {"unscreened_plasma_energy_of_free_electrons_eV": 1.91, "lowest_plasmon_eV": 13.75, "interband_onset_eV": null, "reflectance_percent": {"450 nm": 48, "550 nm": 48, "633 nm": 49, "650 nm": 51}, "permittivity_at_633_nm": {"ε1": 2.8, "ε2": 17}, "dip_in_reflectance": {"wavelength_nm": 390, "reflectance_percent": 45}, "interband_ε2": {"0.5 eV": 33, "0.75 eV": 31, "1 eV": 31, "1.25 eV": 24, "1.5 eV": 25, "2 eV": 17, "3 eV": 14, "5 eV": 8.1}, "colour_CIELAB": {"L*": 75, "a*": -2, "b*": 0, "C*": 2}, "sunlight_absorbed_by_an_opaque_piece_percent": 48, "daylight_through_a_10_nm_film_percent": 24, "absorption_of_a_small_sphere_in_water_um2_per_um3": {"400 to 700 nm": 14, "700 to 1350 nm": 4.4}, "mean_interband_ε2_from_800_to_2500_nm": 28}, "ground_state": {"method": "r²SCAN", "program": "dft", "energy_above_hull_meV_per_atom": 101, "magnetic_order": "ferromagnetic", "kind_of_order_is_decided_in_this_method": false}, "notes_on_the_results": {"notes": ["The mean ε₁ first rises through zero at 0.35 eV, but with an ε₂ of 46 that is too damped to count as a plasmon. The lowest zero that is sharp, or has little loss, is the plasmon at 13.75 eV.", "The mean ε₂ of the transitions between bands is already over 1 at 0.3 eV, the lowest energy that is looked at, so no onset is given. A clear window, in which it stays under 1 just above the plasmon, is looked for only where the plasmon lies under 5 eV.", "The absorption of a small sphere of it in water has no strong, clear peak between 0.5 and 5 eV, but rises to 58 μm² per μm³ by 5 eV. The sphere's plasmon needs ε₁ near −3.5 and a small ε₂.", "The remaining notes are on the crystal's structure and ground state.", "The crystal lies 101 meV per atom above another structure of this formula, one from the Materials Project in space group Immm.", "The magnetic order is undecided, since the lowest states are too close to rank with confidence. DFT often gives a metal weak moments that the real one lacks, so this one's may not be real."]}, "run_times": {"this_property": ["r²SCAN single point with independent-particle optics (11 atoms, 8×8×8 k-mesh, 202 bands, k·p interpolation between the k-points, spin-polarised): 5.5 min on 4 vCPUs (Intel Xeon)."]}}